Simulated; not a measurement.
{"formula": "Li(O2)4", "space_group": "R-3m", "property": "orbital make-up of the electronic states", "method": {"name": "r²SCAN+rVV10, with Löwdin's projections of the states", "program": "our DFT code", "known_error": "In our tests on 61 crystals, our DFT code and VASP agreed within 0.05 eV on a centre and 1 point on a share nine times in ten, but another choice of orbitals often changes a share by 10 to 60% of itself, and typically moves a centre by 0.1 eV, or by 0.3 for an early metal's d and 0.7 for a metal's p."}, "notes": ["Our DFT code projects the states on free atoms' orbitals, made orthogonal by Löwdin's method, and our own script averages over energy, so counts and shares are approximate.", "A shell's centre is the mean energy of the middle 80% of its filled states, over all its element's atoms, and its marks are the means around their 10% and 90% points. Its count includes its share of the bonds, so a formally empty shell has one too.", "What a shell has below the lowest energy that is counted, as in the 2s bands of N, O and F, is left out, so its count can be short.", "Energies are from the Fermi level, and states are counted down to −12 eV. A shell may have gaps between its marks, so its centre is a mean and needn't be a level. Weight in a distant band can pull a mark far out, and the centre too.", "Densities of states are of both spins, and are converged to about 5%, except beside narrow peaks and in dips. Those at the Fermi level are averaged over about 0.1 eV, so beside a steep edge they take in its tail.", "The rest of the states lies in shells that aren't named, such as most elements' outer s, or in no orbital, as between the atoms. Most metals' empty p shells aren't projected on, so their neighbours' counts and shares take in part of that weight.", "The remaining notes are on the crystal's structure and ground state.", "r²SCAN+rVV10 can give a metal moments that are too large, or that the real one lacks, and can choose the wrong order."], "caution": "The crystal's structure or ground state is in some doubt; see the notes after the results.", "values": {"filled_shells": {"O 2p": {"electrons_per_atom": 3.9, "centre_eV": -6.19, "lower_mark_eV": -9.2, "upper_mark_eV": -1.7}}, "states_at_the_fermi_level_per_eV_per_atom": 0.027, "mean_states_per_eV_per_atom_in_ranges_from_the_fermi_level": {"−1.5 to 0 eV": 0.18, "−0.3 to 0 eV": 0.087, "0 to 0.3 eV": 0.14, "0 to 1.5 eV": 0.46}, "shares_at_the_fermi_level_percent": {"O 2p": 97, "the rest": 3}, "states_at_the_fermi_level_per_eV_per_atom_of_its_element": {"O 2p": 0.029}}, "structure": {"cell": {"a": 5.662, "c": 11.282}, "sites": [["Li", "3a", 0, 0, 0], ["O", "6c", 0, 0, 0.4467], ["O", "18h", 0.1653, 0.8347, 0.7784]], "relaxed_in": "r²SCAN+rVV10", "starting_structure": "a calculated one from the Alexandria database"}, "ground_state": {"method": "r²SCAN+rVV10", "program": "our DFT code", "energy_above_hull_meV_per_atom": 43, "magnetic_order": "ferrimagnetic"}, "notes_on_the_results": {"notes": ["Within 1.5 eV of the Fermi level the density of states, per eV and atom and averaged over about 0.1 eV, is highest (1.10) at +1.15 eV. It stays above half of that from +0.93 to +1.33 eV. Unaveraged, it is under 0.002, as in a gap or a very light band, from about −1.08 to −0.88 eV.", "The remaining notes are on the crystal's structure and ground state.", "The crystal's relaxation moved far from the starting structure.", "The crystal's relaxation began in space group C2/m with 9 atoms in the primitive cell, and ended within 0.03 Å of the higher symmetry of space group R-3m.", "The crystal's strongest bonds, judged by their lengths, formed chains before its relaxation, and now form a three-dimensional network.", "Learned potentials relaxed some other structures of this formula and put them higher, and DFT didn't calculate them, so one may still be lower.", "The crystal's O₂ or O₃ groups have unpaired electrons, which r²SCAN+rVV10 spreads into a band. The superoxides of K, Rb and Cs are really insulators (Kováčik et al., 2012, arXiv:1206.1423), and this crystal may well be one too."]}, "run_times": {"this_property": ["Our DFT code, r²SCAN+rVV10 single point with density of states (9 atoms, 7×7×7 k-mesh, 15×15×15 k-mesh for the density of states, spin-polarised): 82 s on 16 vCPUs (AMD EPYC)."]}}